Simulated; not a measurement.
{"material": "amorphous SiO₂/largely crystalline HfO₂ with an oxide layer of 75% Y and 25% Rb", "family": "dipole layers between amorphous silica and largely crystalline hafnia", "design": {"dopant": "Y", "codopant": "Rb", "share": 25}, "added_cations_1e14_per_cm2": {"Rb": 1.81, "Y": 5.44}, "method": "Learned potentials made this structure. NEP89 quenched the two films, and PET-MAD relaxed them, and then, with every mass set to 25 u, melted the middle of the stack at 5000 K, held it at 3200 K for 4.5 ps, cooled it to 1400 K in 9 ps and then to 100 K, and relaxed it. r²SCAN at 500 eV (PAW, Γ point, dipole correction) then relaxed it for up to 12 steps, towards 0.12 eV/Å. Atoms tagged 0 stayed where the potentials put them, and those tagged 2 moved as one body. The undoped stacks' and crystalline oxides' values were calculated beforehand in the DFT code, with the same PAW files. A threshold shift is the vacuum step of a blank, which is the same stack with a layer of HfO₂, less this stack's.", "check_against_measurements": "This method missed its check: for six elements, differences between mean shifts were 0.32 V off, where 0.25 was allowed and predicting no change gives 0.44. That supports a large change's direction, and not its size. The other quantities are unchecked. No measured shift was compared for Rb. Measured with Y alone, in other stacks: −0.14 V for 0.1 nm of its oxide, and −0.22 V for 0.7 nm (Zheng et al., IEEE Transactions on Electron Devices, 2022).", "limits": "There is no silicon channel, gate metal or fixed charge, and the layer was put at the interface by hand. The potentials have no explicit long-range electrostatics. PET-MAD's energies favour large dipoles more than r²SCAN's do, so it probably exaggerates differences between layers. The slab's free faces can set its gap. The melt's height is fixed by an assumed volume for each oxide, which the added thickness mostly repeats.", "note": "This is one small glass. Its step scatters from glass to glass by 0.6 to 1.2 V, depending on the layer, so only the mean of many is a prediction. A state's shares are as the DFT code divides it among the atoms, and another division would give other shares.", "zero_of_the_shifts": "The blank only adds HfO₂ to HfO₂, which should shift nothing, yet its vacuum step lies 0.26 ± 0.05 V from that of the stack with no layer, for an unknown cause. So the zero of these shifts is unsure by about that much, and those from the blank were mostly more negative than the measured ones.", "threshold_shift_of_all_cells_V": {"mean": -1.014, "standard_error": 0.09, "cells": 125, "mean_from_the_stack_with_no_layer": -0.749}, "r2SCAN": {"vacuum_step_hafnia_less_silica_eV": 1.612, "slab_gap_eV": 2.744, "highest_filled_state_shares": {"O": 0.95, "Si": 0.0, "Hf": 0.04, "Y": 0.01, "Rb": 0.0}, "lowest_empty_state_shares": {"O": 0.7, "Si": 0.28, "Hf": 0.0, "Y": 0.0, "Rb": 0.02}, "threshold_shift_V": -2.628, "largest_force_left_eV_per_angstrom": 0.087, "dopants": {"Rb": {"effective_coordination_number": 6.7, "oxygen_bond_angstrom": 2.986, "share_of_its_oxygens_on_Si": 0.85, "share_of_its_oxygens_on_Hf": 0.15}, "Y": {"effective_coordination_number": 5.06, "oxygen_bond_angstrom": 2.243, "share_of_its_oxygens_on_Si": 0.55, "share_of_its_oxygens_on_Hf": 0.45}}, "Si_O_Si_bridges": 41, "oxygens_on_one_Si": 13, "O_O_bonds": 0}, "structure_from_the_learned_potentials": {"cell_angstrom": [10.5, 10.5, 29.0], "elements": "O Si O O O Si Si Si Si O O Si O O O O Si O O O O O O Si O Si O O O O O Si O O O O Si O O Si O O Si O Si Si O O O Si Si Si Si O Si Si O Si O O O Si Si O O O O O O O O O O Hf O O O Hf Hf Hf O O O Hf O O O O Hf Hf Hf Hf O Hf Hf O O O O O Hf Hf O O O Hf Hf Hf O O O O O O O Hf O O O O O O O Hf O O Hf Hf Hf O O Hf O O O O Hf O O O O O O Hf Y Y O O O Rb Y O O Y O O Y Rb Y O O O", "tags": "100111011111110000011000110101110111101010111000010100011101000001110001222211122121211111112122112221212221222211121112211212122111221122112212111111111111111111", "positions_angstrom": [[8.101, 0.298, 14.735], [4.524, 10.298, 5.72], [1.972, 4.996, 6.266], [5.3, 8.861, 9.521], [4.925, 6.271, 9.438], [6.509, 6.996, 13.153], [3.104, 3.962, 6.836], [0.129, 5.218, 13.348], [8.534, 1.431, 10.862], [0.996, 8.66, 9.939], [3.603, 7.263, 14.286], [2.33, 9.081, 10.73], [6.235, 5.743, 14.129], [7.628, 2.593, 10.072], [4.598, 0.019, 7.358], [3.506, 0.895, 5.057], [0.924, 6.164, 6.731], [7.426, 4.479, 6.113], [9.435, 8.549, 8.43], [1.013, 6.59, 13.555], [9.786, 2.411, 14.11], [1.912, 10.171, 6.662], [0.801, 6.593, 8.3], [9.848, 1.529, 6.064], [1.92, 9.549, 12.178], [1.618, 10.418, 13.542], [3.828, 8.836, 5.496], [1.048, 3.898, 12.974], [4.62, 3.964, 6.169], [3.31, 7.808, 10.849], [5.648, 7.205, 11.773], [10.483, 7.644, 9.241], [3.237, 8.404, 8.015], [8.076, 6.971, 12.522], [6.98, 2.629, 13.801], [2.359, 5.324, 15.46], [7.097, 1.03, 13.641], [7.57, 10.186, 7.313], [9.713, 5.095, 12.002], [2.565, 8.672, 6.54], [3.122, 10.251, 9.795], [9.697, 3.078, 6.471], [8.664, 6.068, 11.317], [0.214, 10.025, 14.244], [4.849, 7.545, 10.437], [2.15, 1.126, 5.94], [9.974, 0.565, 7.378], [9.91, 5.659, 6.347], [6.497, 2.114, 6.7], [4.564, 4.714, 9.351], [7.138, 0.727, 6.13], [0.218, 2.459, 12.853], [8.919, 4.444, 6.819], [8.658, 4.427, 8.438], [4.135, 9.626, 8.643], [7.482, 4.057, 9.471], [7.772, 0.75, 12.094], [2.127, 6.817, 14.796], [6.092, 4.233, 8.315], [5.623, 0.42, 13.729], [2.488, 2.455, 6.836], [8.942, 10.105, 8.196], [6.124, 3.7, 6.772], [1.508, 7.546, 6.057], [8.492, 1.073, 5.285], [7.469, 5.226, 10.57], [8.81, 0.319, 9.673], [9.518, 6.916, 10.277], [3.309, 4.565, 8.302], [6.03, 0.002, 5.184], [0.724, 1.404, 5.207], [4.557, 3.738, 10.535], [3.575, 2.746, 22.125], [5.325, 3.863, 22.406], [0.078, 5.273, 21.924], [5.318, 5.234, 23.875], [1.846, 6.628, 19.848], [7.216, 0.121, 19.833], [7.134, 5.57, 19.788], [7.078, 1.28, 23.516], [7.076, 0.023, 21.934], [0.11, 8.924, 18.353], [1.824, 10.484, 23.888], [5.424, 3.167, 18.252], [7.072, 7.997, 22.117], [5.297, 9.664, 20.177], [1.764, 9.344, 20.343], [3.968, 1.679, 18.714], [1.771, 7.78, 18.058], [3.357, 0.013, 19.788], [0.149, 5.382, 19.762], [2.106, 2.77, 18.518], [3.563, 5.274, 21.925], [8.751, 2.72, 18.7], [8.829, 3.862, 22.409], [8.822, 5.236, 23.876], [6.809, 1.677, 18.61], [5.299, 6.727, 20.039], [8.83, 10.484, 23.886], [5.326, 10.485, 23.889], [5.323, 9.115, 22.416], [3.598, 5.533, 19.775], [3.572, 0.022, 21.932], [0.375, 6.186, 17.836], [0.078, 2.747, 22.127], [3.569, 6.525, 23.51], [1.826, 3.864, 22.413], [10.465, 10.487, 19.733], [0.077, 0.024, 21.928], [0.071, 7.998, 22.12], [5.329, 2.427, 23.936], [1.818, 7.677, 23.94], [8.836, 4.124, 20.32], [3.413, 9.217, 18.286], [5.327, 4.113, 20.149], [3.576, 1.277, 23.516], [7.248, 4.169, 18.371], [8.961, 6.588, 19.701], [8.893, 8.022, 16.258], [1.828, 2.426, 23.943], [5.323, 7.674, 23.938], [1.692, 7.791, 16.018], [1.62, 1.226, 19.667], [7.07, 6.527, 23.505], [8.968, 3.086, 16.596], [7.068, 5.273, 21.92], [5.311, 8.123, 18.429], [8.823, 9.115, 22.412], [0.077, 1.276, 23.516], [8.845, 1.344, 20.251], [3.559, 4.185, 18.174], [8.66, 8.032, 18.183], [7.079, 2.748, 22.122], [8.819, 7.677, 23.937], [7.081, 9.344, 18.273], [1.96, 4.079, 20.263], [1.821, 9.115, 22.413], [3.571, 7.998, 22.126], [1.422, 2.494, 16.647], [6.952, 6.802, 18.148], [1.822, 5.235, 23.887], [8.826, 2.427, 23.943], [8.774, 9.275, 20.227], [0.071, 6.529, 23.51], [4.669, 9.247, 14.746], [0.398, 4.477, 16.422], [3.701, 6.691, 18.015], [5.594, 3.931, 16.351], [1.47, 1.424, 12.85], [4.009, 2.758, 13.752], [8.807, 8.761, 14.371], [6.607, 8.371, 13.944], [9.67, 5.13, 14.646], [7.578, 4.059, 15.152], [5.234, 8.029, 16.437], [9.921, 2.158, 11.396], [10.043, 1.177, 15.884], [2.101, 2.389, 10.122], [4.569, 5.921, 16.014], [2.85, 10.413, 14.523], [9.763, 0.944, 18.028], [0.145, 3.702, 18.57]]}, "structure_after_r2SCAN": {"cell_angstrom": [10.5, 10.5, 29.0], "elements": "O Si O O O Si Si Si Si O O Si O O O O Si O O O O O O Si O Si O O O O O Si O O O O Si O O Si O O Si O Si Si O O O Si Si Si Si O Si Si O Si O O O Si Si O O O O O O O O O O Hf O O O Hf Hf Hf O O O Hf O O O O Hf Hf Hf Hf O Hf Hf O O O O O Hf Hf O O O Hf Hf Hf O O O O O O O Hf O O O O O O O Hf O O Hf Hf Hf O O Hf O O O O Hf O O O O O O Hf Y Y O O O Rb Y O O Y O O Y Rb Y O O O", "tags": "100111011111110000011000110101110111101010111000010100011101000001110001222211122121211111112122112221212221222211121112211212122111221122112212111111111111111111", "positions_angstrom": [[8.031, 0.325, 14.637], [4.524, 10.298, 5.72], [1.972, 4.996, 6.266], [5.326, 8.882, 9.478], [4.933, 6.316, 9.292], [6.47, 7.009, 13.068], [3.104, 3.962, 6.836], [0.136, 5.19, 13.176], [8.494, 1.422, 10.812], [0.986, 8.658, 9.944], [3.57, 7.29, 14.055], [2.343, 9.062, 10.706], [6.202, 5.759, 14.024], [7.582, 2.568, 10.002], [4.598, 0.019, 7.358], [3.506, 0.895, 5.057], [0.924, 6.164, 6.731], [7.426, 4.479, 6.113], [9.435, 8.549, 8.43], [1.005, 6.575, 13.295], [9.765, 2.416, 13.932], [1.912, 10.171, 6.662], [0.801, 6.593, 8.3], [9.848, 1.529, 6.064], [2.008, 9.504, 12.171], [1.588, 10.425, 13.467], [3.828, 8.836, 5.496], [1.056, 3.874, 12.76], [4.62, 3.964, 6.169], [3.324, 7.79, 10.748], [5.666, 7.144, 11.648], [10.476, 7.644, 9.245], [3.237, 8.404, 8.015], [8.059, 6.971, 12.468], [6.945, 2.653, 13.68], [2.319, 5.314, 15.191], [7.022, 1.056, 13.556], [7.57, 10.186, 7.313], [9.67, 5.035, 11.864], [2.565, 8.672, 6.54], [3.113, 10.249, 9.771], [9.697, 3.078, 6.471], [8.626, 6.06, 11.271], [0.152, 10.023, 14.067], [4.866, 7.544, 10.352], [2.15, 1.126, 5.94], [9.974, 0.565, 7.378], [9.91, 5.659, 6.347], [6.497, 2.114, 6.7], [4.587, 4.758, 9.322], [7.138, 0.727, 6.13], [0.205, 2.445, 12.695], [8.919, 4.444, 6.819], [8.658, 4.427, 8.438], [4.135, 9.626, 8.643], [7.468, 4.051, 9.463], [7.719, 0.739, 12.021], [2.1, 6.822, 14.56], [6.092, 4.233, 8.315], [5.542, 0.455, 13.632], [2.488, 2.455, 6.836], [8.942, 10.105, 8.196], [6.124, 3.7, 6.772], [1.508, 7.546, 6.057], [8.492, 1.073, 5.285], [7.421, 5.239, 10.524], [8.774, 0.292, 9.651], [9.481, 6.918, 10.239], [3.309, 4.565, 8.302], [6.03, 0.002, 5.184], [0.724, 1.404, 5.207], [4.619, 3.813, 10.523], [3.531, 2.701, 21.865], [5.281, 3.818, 22.146], [0.034, 5.228, 21.665], [5.274, 5.189, 23.615], [1.804, 6.602, 19.63], [7.174, 0.089, 19.586], [7.093, 5.528, 19.541], [7.034, 1.235, 23.256], [7.032, -0.022, 21.674], [0.059, 8.9, 18.101], [1.78, 10.438, 23.628], [5.372, 3.123, 18.024], [7.029, 7.952, 21.857], [5.256, 9.62, 19.913], [1.734, 9.29, 20.05], [3.922, 1.643, 18.446], [1.736, 7.775, 17.868], [3.321, -0.019, 19.532], [0.113, 5.352, 19.526], [2.069, 2.738, 18.292], [3.52, 5.229, 21.665], [8.698, 2.697, 18.485], [8.785, 3.816, 22.149], [8.778, 5.191, 23.616], [6.762, 1.654, 18.38], [5.256, 6.686, 19.801], [8.787, 10.439, 23.626], [5.282, 10.439, 23.629], [5.279, 9.069, 22.156], [3.548, 5.497, 19.54], [3.528, -0.023, 21.672], [0.378, 6.159, 17.609], [0.034, 2.702, 21.867], [3.525, 6.48, 23.25], [1.782, 3.819, 22.153], [10.433, 10.452, 19.496], [0.033, -0.021, 21.668], [0.028, 7.953, 21.86], [5.285, 2.382, 23.676], [1.774, 7.632, 23.68], [8.777, 4.095, 20.061], [3.388, 9.211, 18.006], [5.283, 4.065, 19.89], [3.533, 1.232, 23.256], [7.199, 4.151, 18.091], [8.925, 6.546, 19.446], [8.839, 7.971, 16.039], [1.784, 2.381, 23.683], [5.279, 7.629, 23.678], [1.662, 7.78, 15.785], [1.59, 1.191, 19.426], [7.026, 6.482, 23.245], [8.953, 3.072, 16.39], [7.024, 5.228, 21.661], [5.277, 8.093, 18.223], [8.78, 9.07, 22.152], [0.034, 1.23, 23.256], [8.799, 1.309, 20.015], [3.51, 4.165, 17.908], [8.616, 8.007, 17.978], [7.036, 2.702, 21.862], [8.775, 7.631, 23.677], [7.04, 9.324, 18.016], [1.932, 4.04, 20.004], [1.777, 9.07, 22.153], [3.527, 7.952, 21.866], [1.398, 2.481, 16.403], [6.909, 6.778, 17.921], [1.778, 5.19, 23.627], [8.783, 2.382, 23.683], [8.73, 9.237, 19.956], [0.027, 6.483, 23.25], [4.585, 9.259, 14.644], [0.382, 4.459, 16.222], [3.645, 6.674, 17.802], [5.518, 3.89, 16.121], [1.446, 1.392, 12.691], [3.86, 2.697, 13.991], [8.733, 8.796, 14.214], [6.529, 8.425, 13.772], [9.681, 5.116, 14.464], [7.523, 4.081, 15.054], [5.195, 7.972, 16.226], [9.902, 2.142, 11.249], [10.012, 1.179, 15.716], [2.256, 2.444, 10.208], [4.492, 5.89, 15.845], [2.772, 10.484, 14.502], [9.735, 0.927, 17.813], [0.109, 3.669, 18.346]]}, "run_times": ["melt and quench of 2 cells with the learned potential PET-MAD, 64 runs (162 atoms): 2,376 to 4,956 s each on 4 vCPUs (AMD EPYC, Intel Xeon).", "r²SCAN relaxation, 126 runs (162 atoms): 130 to 880 s each on 16 vCPUs (AMD EPYC, Intel Xeon).", "HSE06 single point, 4 runs (162 atoms): 788 to 1,684 s each on 16 vCPUs (Intel Xeon)."]}